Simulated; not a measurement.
{"formula": "BaRhSn3", "space_group": "I4mm", "property": "Bader charges", "method": {"name": "r²SCAN, with Bader's analysis of the density", "program": "our DFT code", "known_error": "In our tests on over 100 crystals, our DFT code's and VASP's mean charges of an element differed by 0.01 e in the median, and by about 0.3 e at most, in perchlorates, where our DFT code's match a calculation with all the electrons."}, "notes": ["Sites are numbered by element in the order of the structure's list, and are given only where an element's atoms differ by 0.05 e or more.", "A Bader charge is not an oxidation state: in a salt it's usually smaller, and in an alloy it also counts how the atoms share the space.", "Our own script averages the atoms' charges, and gives any maximum of the density on a bond between two like atoms of a non-metal or metalloid to those atoms.", "Electrons between the atoms, as in an electride, count as an atom's unless the density has a maximum there.", "The values leave out spin–orbit coupling."], "values": {"mean_charges_e": {"Ba": 1.23, "Rh": -0.98, "Sn": -0.08}, "charges_of_unlike_sites_e": {"Sn1": -0.26, "Sn2": 0.01}, "mean_basin_volumes_Å3": {"Ba": 26.9, "Rh": 24.2, "Sn": 27.3}}, "structure": {"cell": {"a": 4.882, "c": 11.161}, "sites": [["Ba", "2a", 0, 0, 0], ["Rh", "2a", 0, 0, 0.3443], ["Sn", "2a", 0, 0, 0.5766], ["Sn", "4b", 0, 0.5, 0.2502]], "relaxed_in": "r²SCAN", "starting_structure": "a calculated one, made by putting other elements into a structure from the Materials Project or the Crystallography Open Database and relaxing it with the learned potential PET-OMat"}, "ground_state": {"method": "r²SCAN", "program": "our DFT code", "energy_above_hull_meV_per_atom": 0, "magnetic_order": "none"}, "run_times": {"this_property": ["Our DFT code, r²SCAN single point with Bader charges (5 atoms, 600 k-points): 21 s on 4 vCPUs (AMD EPYC)."]}}